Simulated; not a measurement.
{"material": "amorphous Zn₆₂Ge₃₀In₈ oxide", "nominal_atomic_percent": {"Ge": 12.82, "In": 3.42, "O": 57.26, "Zn": 26.5}, "how_its_cells_were_made": "The learned potential PET-MAD-S 1.6 cooled 6 melts of about 101 atoms (starting temperature 3300 to 3400 K) at 72 to 75 K/ps, with its pressure corrected to DFT's, to 45% of their starting temperature, and then to 300 K in a few ps. VASP, in r²SCAN+rVV10 without spin, then relaxed each glass's atoms and volume at 0 K. Springs kept the hot anions from pairing. So fast a quench leaves more disorder than a real glass has, and the composition may really crystallise or unmix.", "cell": "Number 4 of 6. One cell's values scatter about the glass's.", "atoms_in_the_cell": {"Ge": 13, "In": 4, "O": 58, "Zn": 26}, "structure": {"method": "A learned potential's quench, last relaxed in r²SCAN+rVV10 by our DFT code.", "cubic_cell_side_angstrom": 10.868, "positions_angstrom": {"Ge": [[9.69, 6.31, 10.69], [7.72, 2.67, 3.8], [4.0, 5.35, 8.13], [2.17, 1.64, 2.1], [0.69, 8.43, 5.92], [1.72, 6.02, 0.56], [1.38, 4.5, 2.84], [7.97, 8.45, 1.61], [9.57, 0.02, 5.96], [7.14, 9.78, 8.14], [2.88, 3.94, 5.47], [5.3, 7.95, 3.76], [2.75, 10.48, 9.58]], "In": [[10.16, 0.13, 2.9], [3.99, 9.55, 6.63], [7.67, 0.78, 0.17], [9.73, 3.86, 9.52]], "O": [[9.6, 7.94, 0.42], [6.04, 2.32, 7.36], [8.65, 1.84, 2.55], [1.11, 10.51, 10.29], [6.18, 2.09, 10.18], [0.4, 5.63, 10.18], [9.3, 2.11, 10.75], [8.55, 2.86, 5.31], [3.93, 0.46, 5.69], [0.14, 0.86, 4.76], [0.49, 9.25, 2.46], [5.3, 3.72, 1.64], [3.49, 6.24, 0.73], [6.39, 5.21, 10.38], [4.05, 8.62, 2.72], [1.66, 7.73, 10.67], [1.0, 6.26, 2.2], [8.66, 7.18, 2.63], [5.74, 6.31, 3.47], [9.89, 1.34, 7.13], [6.09, 0.36, 1.55], [7.84, 10.67, 6.76], [9.15, 4.79, 0.69], [0.99, 7.21, 7.14], [2.14, 9.2, 5.26], [1.77, 4.24, 1.06], [7.4, 4.26, 3.12], [10.62, 4.16, 6.47], [2.61, 0.32, 3.11], [8.27, 3.58, 8.15], [3.88, 9.66, 10.69], [3.81, 4.13, 9.41], [0.45, 1.47, 1.61], [7.01, 8.03, 8.08], [7.99, 10.32, 9.54], [2.36, 2.99, 3.22], [2.79, 4.96, 6.92], [8.64, 10.1, 1.58], [8.77, 10.52, 4.4], [0.68, 2.76, 9.27], [10.63, 3.92, 3.25], [4.52, 3.67, 5.0], [2.02, 5.14, 4.44], [2.55, 9.43, 8.18], [6.34, 1.64, 4.09], [6.66, 8.12, 0.48], [5.16, 8.12, 5.53], [5.66, 5.33, 7.63], [3.14, 1.75, 0.67], [5.43, 10.24, 8.08], [3.67, 6.95, 8.74], [6.67, 8.92, 3.09], [1.94, 2.54, 5.95], [7.89, 6.07, 5.74], [10.86, 7.27, 4.82], [10.44, 9.54, 6.64], [3.22, 1.17, 8.95], [8.83, 6.07, 9.22]], "Zn": [[5.07, 1.92, 0.99], [8.69, 4.62, 6.55], [2.52, 2.8, 9.94], [7.17, 4.52, 1.14], [1.78, 7.66, 8.73], [2.31, 9.27, 3.23], [7.02, 6.91, 9.66], [6.43, 6.87, 6.62], [5.19, 1.87, 5.69], [10.56, 2.84, 4.92], [6.43, 3.79, 8.84], [7.93, 1.88, 7.18], [0.62, 5.73, 5.93], [7.74, 6.09, 3.9], [7.02, 10.81, 3.4], [5.19, 9.56, 1.29], [10.55, 7.5, 2.97], [5.2, 4.43, 3.4], [0.43, 9.05, 0.51], [2.16, 0.76, 5.02], [3.82, 7.78, 10.52], [4.59, 4.79, 0.23], [0.07, 1.2, 10.38], [9.89, 3.08, 1.63], [5.16, 1.24, 8.69], [0.58, 2.53, 7.35]]}}, "density": {"method": "The volume that VASP's r²SCAN+rVV10 gave after the learned potential's quench.", "known_error": "It was 4% from the measured density (root mean square) in 45 oxide glasses and dense films.", "g_per_cm3": 5.21}, "thermal_conductivity": {"method": "Calculated by the harmonic theory of Allen and Feldman, in r²SCAN+rVV10 without spin, by our plane-wave PAW DFT code. That relaxed the cell's atoms again at its volume, to 0.003 eV/Å, and found its force constants by perturbation theory, at 500 eV and Γ. They were interpolated to 4×4×4 wavevectors, with the long-ranged forces of the Born charges. A mode's diffusivity sums its couplings to the others by the heat flux, and we gave that sum's delta function a Gaussian's standard deviation of 0.98 meV, which is four spacings of the lower half of the modes. The modes have Bose–Einstein statistics, and the structure is frozen at every temperature. Anharmonicity, the long free paths of sound waves, any electrons' heat and a film's interfaces are left out.", "known_error": "It usually reads low, and it failed its check on films. For about 55 bulk oxide glasses at room temperature, it gave a median 0.8 of the measured value, and 0.65 to 1.1 for eight in ten. About a quarter of those were measured as diffusivities, which we multiplied by our own heat capacities. For 19 oxide and nitride films the median was 0.8 too, but that range was 0.5 to 1.6, and it predicted the changes between one laboratory's films no better than assuming none. In–Zn and In–Ga–Zn oxides read 0.45 to 0.75, and no oxide of Hf or Zr could be checked. Other temperatures are nearly unchecked, and the cold values can be much lower still, as Si₃N₄'s was at 100 K.", "at_300_k_w_per_m_k": 0.69, "along_x_y_and_z_at_300_k_w_per_m_k": [0.651, 0.725, 0.693], "by_temperature_w_per_m_k": {"100 K": 0.426, "150 K": 0.538, "200 K": 0.609, "250 K": 0.657, "300 K": 0.69, "400 K": 0.73, "500 K": 0.752, "600 K": 0.766}}, "dielectric_response": {"method": "Perturbation theory in r²SCAN+rVV10 by our DFT code, on a shifted 2×2×2 mesh, with the ions' part from the harmonic modes at Γ. One soft mode can dominate that part in a cell.", "known_error": "These weren't themselves checked against measurements. In 356 oxide cells both constants were a median 2% above those of a method in VASP, whose static constant erred by about 25% against measured oxides. That one was 1.6 to 1.8 times too high for five of nine films with much La or Zr, and only 0.4 to 0.6 of the four highest measured constants, those of Nb₂O₅, SrTa₂O₆, LaLuO₃ and a bismuth borate.", "electronic_dielectric_constant": 3.69, "static_dielectric_constant": 10.7, "mean_born_charges_e": {"Ge": 3.34, "In": 3.2, "O": -1.92, "Zn": 2.12}}, "run_times": ["r²SCAN+rVV10 relaxation, perturbation theory with a field and Allen–Feldman sums in our DFT code (101 atoms): 609 s on 16 vCPUs (AMD EPYC)."]}